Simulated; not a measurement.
{"formula": "Sr3Rh2Zn9", "space_group": "Immm", "property": "orbital make-up of the electronic states", "method": {"name": "r²SCAN, with Löwdin's projections of the states", "program": "our DFT code", "known_error": "In our tests on 61 crystals, our DFT code and VASP agreed within 0.05 eV on a centre and 1 point on a share nine times in ten, but another choice of orbitals often changes a share by 10 to 60% of itself, and typically moves a centre by 0.1 eV, or by 0.3 for an early metal's d and 0.7 for a metal's p."}, "notes": ["Our DFT code projects the states on free atoms' orbitals, made orthogonal by Löwdin's method, and our own script averages over energy, so counts and shares are approximate.", "A shell's centre is the mean energy of the middle 80% of its filled states, over all its element's atoms, and its marks are the means around their 10% and 90% points. Its count includes its share of the bonds, so a formally empty shell has one too.", "In our tests against measurement (in arXiv:1505.05245 and arXiv:2007.11150), r²SCAN put the d states of Zn and Cd 1.6 to 3.2 eV too high.", "Energies are from the Fermi level, and states are counted down to −12 eV, or −17 for Zn 3d. A shell may have gaps between its marks, so its centre is a mean and needn't be a level. Weight in a distant band can pull a mark far out, and the centre too.", "Densities of states are of both spins, and are converged to about 5%, except beside narrow peaks and in dips. Those at the Fermi level are averaged over about 0.1 eV, so beside a steep edge they take in its tail.", "The empty d shell of Sr is projected on for the shares, and not for the counts.", "The d shell of Sr is wide enough to take in part of the neighbours' states, so its weight at the Fermi level can be too high."], "caution": "Some of these results are doubtful; see the notes after them.", "structure": {"cell": {"a": 4.291, "b": 9.548, "c": 13.453}, "sites": [["Sr", "2a", 0, 0, 0], ["Sr", "4i", 0, 0, 0.2981], ["Rh", "4h", 0, 0.177, 0.5], ["Zn", "2d", 0.5, 0, 0.5], ["Zn", "8l", 0, 0.2827, 0.1099], ["Zn", "8l", 0, 0.346, 0.3479]], "relaxed_in": "r²SCAN", "starting_structure": "a calculated one from the Alexandria database"}, "values": {"filled_shells": {"Rh 4d": {"electrons_per_atom": 8.9, "centre_eV": -2.15, "lower_mark_eV": -4.1, "upper_mark_eV": -1.0}, "Zn 3d": {"electrons_per_atom": 10.0, "centre_eV": -7.41, "lower_mark_eV": -7.9, "upper_mark_eV": -7.0}}, "states_at_the_fermi_level_per_eV_per_atom": 0.45, "mean_states_per_eV_per_atom_in_ranges_from_the_fermi_level": {"−1.5 to 0 eV": 0.49, "−0.3 to 0 eV": 0.51, "0 to 0.3 eV": 0.47, "0 to 1.5 eV": 0.48}, "shares_at_the_fermi_level_percent": {"Sr 4d": 28, "Rh 4d": 17, "Zn 3d": 1, "the rest": 54}, "states_at_the_fermi_level_per_eV_per_atom_of_its_element": {"Sr 4d": 0.59, "Rh 4d": 0.54, "Zn 3d": 0.008}}, "ground_state": {"method": "r²SCAN", "program": "our DFT code", "energy_above_hull_meV_per_atom": 44, "magnetic_order": "none"}, "notes_on_the_results": {"notes": ["Within 1.5 eV of the Fermi level the density of states, per eV and atom and averaged over about 0.1 eV, is highest (1.01) at the lower end of that range. Within 1.5 eV of the Fermi level it is lowest (0.33) at −0.55 eV.", "The rest of the states lies in shells that aren't named, such as most elements' outer s, or in no orbital, as between the atoms. At the Fermi level it is so large that the named shells are a poor description. Most metals' empty p shells aren't projected on, so their neighbours' counts and shares take in part of that weight."]}, "run_times": {"this_property": ["Our DFT code, r²SCAN single point with density of states, 2 runs (14 atoms, 9×9×9 k-mesh, 17×17×17 k-mesh for the density of states): 87 s to 1.9 min each on 16 vCPUs (AMD EPYC).", "Of these, the runs added for the analysis of the shells (methods run: r²SCAN) used 30 vCPU-minutes.", "Of these, the runs added for the analysis of the Fermi level (methods run: r²SCAN) used 23 vCPU-minutes.", "A calculation may also rest on runs that weren't added for it."]}}